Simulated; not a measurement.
{"formula": "Zr2CuAl5", "space_group": "Pbam", "property": "electric field gradients and quadrupole couplings", "method": {"name": "r²SCAN", "program": "dft", "known_error": "In our tests on 74 crystals, 83 quadrupole couplings of various elements lay typically 10% from the measured ones, and within 25% four times in five, though small ones can be far off."}, "notes": ["The gradients are for atoms at rest. Vzz is the tensor's principal value of largest size. A coupling is the size of eQVzz/h, for the isotope's tabulated quadrupole moment Q (Stone, IAEA, INDC(NDS)-0833, 2021). A site's number counts its element's sites in the structure's order."], "caution": "Some of these results are doubtful; see the notes after them.", "values": {"sites": {"Zr": {"Vzz_1e21_V_per_m2": 0.82, "asymmetry": 0.23, "isotope": "91Zr", "quadrupole_coupling_size_MHz": 3.49, "highest_NQR_line_MHz": 1.04}, "Cu": {"Vzz_1e21_V_per_m2": 3.31, "asymmetry": 0.0, "Vzz_axis": "at 47° to its shortest bond (to Al)", "isotope": "63Cu", "quadrupole_coupling_size_MHz": 17.6, "highest_NQR_line_MHz": 8.81}, "Al1": {"Vzz_1e21_V_per_m2": 2.62, "asymmetry": 0.02, "isotope": "27Al", "quadrupole_coupling_size_MHz": 9.29, "highest_NQR_line_MHz": 2.79}, "Al2": {"Vzz_1e21_V_per_m2": 2.4, "asymmetry": 0.12, "isotope": "27Al", "quadrupole_coupling_size_MHz": 8.52, "highest_NQR_line_MHz": 2.55}, "Al3": {"Vzz_1e21_V_per_m2": 2.72, "asymmetry": 0.06, "isotope": "27Al", "quadrupole_coupling_size_MHz": 9.64, "highest_NQR_line_MHz": 2.89}}}, "structure": {"cell": {"a": 5.721, "b": 11.412, "c": 4.058}, "sites": [["Zr", "4g", 0.2358, 0.3705, 0], ["Cu", "2b", 0, 0, 0.5], ["Al", "2d", 0, 0.5, 0.5], ["Al", "4g", 0.2323, 0.1181, 0], ["Al", "4h", 0.0062, 0.7568, 0.5]], "relaxed_in": "r²SCAN", "starting_structure": "a calculated one from the Alexandria database"}, "ground_state": {"method": "r²SCAN", "program": "dft", "energy_above_hull_meV_per_atom": 1, "magnetic_order": "none"}, "notes_on_the_results": {"notes": ["Among the atoms of Cu, Vzz lies along 2 different directions.", "By Löwdin's projections, Cu's d orbitals hold 9.69 electrons, and dxy + dx²−y² − (dxz + dyz)/2 − dz² is −0.01, with z along the axis of Vzz. These counts move charge from anions to cations, so they compare only between sites with like neighbours, and to about 0.03 electron. A positive imbalance makes Vzz more positive, but uneven p orbitals, which aren't counted, often outweigh it.", "At Zr, Al1, Al2 and Al3, a coarser mesh of k-points may change the gradient by up to a quarter, or by 0.04 × 10²¹ V/m² where it is small."]}, "run_times": {"this_property": ["r²SCAN single point with electric field gradients, 2 runs (16 atoms): 8 s (324 k-points) and 18 s (704 k-points) on 16 vCPUs (AMD EPYC).", "r²SCAN single point (16 atoms, 324 k-points): 17 s on 16 vCPUs (AMD EPYC).", "Together these used 11 vCPU-minutes."]}}